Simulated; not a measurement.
{"formula": "Ce8Sb2S15", "space_group": "I4_1cd", "property": "a calculation that gave no result", "of": "relaxed structure and ground state", "method": {"name": "optB88-vdW", "program": "VASP 6.6.1", "in_general": "The crystal is relaxed with density functional theory in VASP, a plane-wave PAW code, using optB88-vdW, a nonlocal van der Waals functional, with spin. DFT starts from a learned potential's guess (PET-MAD or PET-OMat) where that lies near the starting structure, and from the starting structure too where the guess goes far. A few collinear magnetic orders are tried wherever a moment survives, and the relaxation keeps the starting symmetry unless such an order lowers it. All this is at 0 K, for perfectly ordered crystals, without zero-point energy, spin–orbit coupling or a Hubbard U. VASP gives the energies, forces and stresses, and our own optimiser moves the atoms and the cell, with the stress corrected for the finite cutoff."}, "notes": ["Its times may leave out other runs that it had begun."], "structure": {"relaxed_in": null, "starting_structure": "a measured one from the Crystallography Open Database", "before_relaxation": {"space_group": "I4_1cd", "cell": {"a": 15.787, "c": 19.799}, "sites": [["Ce", "16b", 0.0189, 0.1498, 0], ["Ce", "16b", 0.0196, 0.3455, 0.8804], ["Ce", "16b", 0.1383, 0.2067, 0.248], ["Ce", "16b", 0.1424, 0.3506, 0.0671], ["Sb", "16b", 0.1028, 0.2844, 0.6651], ["S", "8a", 0, 0, 0.0689], ["S", "16b", 0.0235, 0.1714, 0.3612], ["S", "16b", 0.0267, 0.3267, 0.5164], ["S", "16b", 0.0367, 0.3487, 0.1914], ["S", "16b", 0.038, 0.1475, 0.6945], ["S", "16b", 0.1569, 0.1666, 0.1011], ["S", "16b", 0.1589, 0.2464, 0.9411], ["S", "16b", 0.1606, 0.3267, 0.7778]]}}, "notes_on_the_results": {"notes": ["It was stopped before it finished."]}, "run_times": {"this_calculation": ["The learned potential PET-MAD, first guess at the structure, which DFT may not use (100 atoms): 19 s on 4 vCPUs (AMD EPYC).", "VASP, optB88-vdW single point, unfinished (100 atoms, 4 k-points, spin-polarised, light settings): 10 h on 32 vCPUs (Intel Xeon).", "Together these used 320 vCPU-hours."]}}